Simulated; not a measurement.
{"formula": "Ba2AlS4", "space_group": "P2_1/m", "property": "relaxed structure and formation energy", "method": {"name": "r²SCAN+rVV10", "program": "dft"}, "notes": ["The hull is built from a list of measured and predicted phases of these elements, in the same method. Most of those were relaxed by a learned potential and then loosely by DFT, which in a few left the potential's cell as it was.", "The states at the Fermi level are averaged over about 0.1 eV.", "A label such as Ba1 counts that element's sites, in the structure's order.", "The formation energy is relative to bcc Ba, fcc Al and orthorhombic S₈."], "caution": "Some of these results are doubtful; see the notes after them.", "structure": {"cell": {"a": 7.075, "b": 6.011, "c": 9.165, "beta": 108.3}, "sites": [["Ba", "2e", 0.2019, 0.25, 0.4279], ["Ba", "2e", 0.2801, 0.25, 0.9488], ["Al", "2e", 0.74, 0.25, 0.8014], ["S", "2e", 0.8778, 0.25, 0.0542], ["S", "2e", 0.9282, 0.25, 0.6466], ["S", "4f", 0.494, 0.5112, 0.7262]], "relaxed_in": "r²SCAN+rVV10", "before_relaxation": {"source": "a guess, made by putting other elements into a known structure and scaling its cell", "space_group": "P2_1/m", "cell": {"a": 7.424, "b": 6.152, "c": 9.026, "beta": 107.57}, "sites": [["Ba", "2e", 0.2247, 0.25, 0.4304], ["Ba", "2e", 0.258, 0.25, 0.9417], ["Al", "2e", 0.7562, 0.25, 0.8116], ["S", "2e", 0.9029, 0.25, 0.0807], ["S", "2e", 0.9218, 0.25, 0.6255], ["S", "4f", 0.4972, 0.5075, 0.7384]]}}, "values": {"formation_energy_eV_per_atom": -1.878, "energy_above_hull_meV_per_atom": 90, "cohesive_energy_eV_per_atom": 4.81, "band_gap_eV": 0.0, "states_at_fermi_level_per_eV_per_atom": 0.08, "unenhanced_sommerfeld_coefficient_mJ_per_K2_per_mol_of_atoms": 0.18, "density_g_per_cm3": 3.86, "volume_Å3_per_atom": 26.43, "magnetic_order": "none", "dimensions_of_bonding": 3, "is_polar": false, "nearest_neighbours_Å": {"Al–S": 2.21, "Ba–S": 3.09}, "neighbours": {"Ba1": "8 S at 3.15 to 3.47 Å", "Ba2": "9 S (8 at 3.09 to 3.30 and 1 at 4.03 Å) and 4 Al (1 at 3.63, 2 at 3.81 and 1 at 3.90 Å)", "Al": "4 S (1 at 2.21, 1 at 2.23 and 2 at 2.28 Å) [AlS₄, with angles of 87, 111 and 121°]", "S1": "1 Al at 2.21 Å and 5 Ba (4 at 3.20 to 3.47 and 1 at 4.03 Å)", "S2": "1 Al at 2.23 Å and 4 Ba (1 at 3.09, 2 at 3.15 and 1 at 3.19 Å)", "S3": "1 Al at 2.28 Å and 4 Ba at 3.24 to 3.30 Å"}, "lowest_mixture_of_other_formulas": [{"formula": "Ba5Al2S8", "space_group": "Cmce", "share_of_atoms": 0.536, "formation_energy_eV_per_atom": -2.154, "structure_is_by_analogy": true}, {"formula": "Ba2Al2S5", "space_group": "C2/c", "share_of_atoms": 0.321, "formation_energy_eV_per_atom": -1.918, "structure_is_by_analogy": true}, {"formula": "BaS3", "space_group": "P-42_1m", "share_of_atoms": 0.143, "formation_energy_eV_per_atom": -1.321, "structure_is_from": "the Materials Project"}], "energy_above_that_mixture_meV_per_atom": 82}, "notes_on_the_results": {"notes": ["DFT reaches this structure both by itself and after a learned potential has taken the relaxation's first steps. No distortion of lower symmetry was looked for, except any that an order of spins or orbitals brings, so the crystal may be unstable against one.", "Through its 8 S, Ba1 shares faces with 2 Ba, edges with 6 Ba and 3 Al, and corners with 7 Ba and 2 Al. Through its 9 S, Ba2 shares faces with 4 Ba and 1 Al, edges with 4 Ba and 3 Al, and corners with 9 Ba. Through its 4 S, Al shares a face with 1 Ba, edges with 6 Ba, and corners with 2 Ba.", "The crystal lies 90 meV per atom above another structure of this formula, one built by analogy with a form of Ba₂InS₄, in space group P-1. That structure has a formation energy of −1.968 eV per atom and 27.0 Å³ per atom, and is listed with 28 atoms in its primitive cell. On its own mesh of k-points, that structure's gap is 2.1 eV in r²SCAN+rVV10.", "Weak moments appear on a coarse mesh of k-points, but the finest leaves only a net 0.29 μB in its cell of 14 atoms, which counts as a trace.", "Its electrons could fill whole bands, but these overlap the next by at least 1.95 eV."], "on_the_method": {"known_error": "On compounds with a large volume per atom in our tests, it missed measured formation enthalpies by 0.06 eV per atom and volumes by 1.7% on average. Its competing phases and elements may have used any of our builds. Put on one zero, their energies agreed within 0.13 meV per atom in nine of ten, but about one magnetic run in fifty ended in another state."}}, "run_times": {"relaxation_and_ground_state": ["The learned potential PET-MAD, first guess at the structure, which DFT may not use (14 atoms): 17 s on 4 vCPUs (AMD EPYC).", "r²SCAN+rVV10 single point, 2 runs (14 atoms, 24 k-points, spin-polarised): 17 to 21 s each on 4 vCPUs (AMD EPYC).", "r²SCAN+rVV10 single point, 5 runs (14 atoms): from 6 s (90 k-points, light settings) to 22 s (240 k-points, spin-polarised) on 16 vCPUs (AMD EPYC), summing to 55 s.", "r²SCAN+rVV10 relaxation, 3 runs (14 atoms, spin-polarised, 7 steps): from 12 s (36 k-points) to 27 s (96 k-points) on 16 vCPUs (AMD EPYC), summing to 52 s.", "r²SCAN+rVV10 single point with band energies (14 atoms, 120 k-points, bands at 198 k-points): 14 s on 16 vCPUs (AMD EPYC).", "Together these used 36 vCPU-minutes."]}}